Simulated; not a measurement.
{"formula": "LaNiCuAl", "space_group": "R3m", "property": "relaxed structure and formation energy", "method": {"name": "r²SCAN", "program": "dft", "known_error": "On alloys and other crystals with few anions or none in our tests, it missed measured formation enthalpies by 0.05 eV per atom and volumes by 1.5% on average. Its competing phases and elements may have used any of our builds. Put on one zero, their energies agreed within 0.13 meV per atom in nine of ten, but about one magnetic run in fifty ended in another state."}, "notes": ["A learned potential took the relaxation's first steps, and DFT finished it. No distortion of lower symmetry was looked for, except any that an order of spins or orbitals brings, so the crystal may be unstable against one.", "The hull is built from a list of measured and predicted phases of these elements, in the same method. Most of those were relaxed by a learned potential and then loosely by DFT, which in a few left the potential's cell as it was.", "In our tests the cohesive energies of 22 transition metals missed by 0.4 eV per atom on average, and a compound carries its elements' errors in proportion.", "The states at the Fermi level are averaged over about 0.1 eV.", "The formation energy is relative to double hcp La, ferromagnetic fcc Ni, fcc Cu and fcc Al.", "Our list of phases has no other structure of this formula, so none was compared."], "structure": {"cell": {"a": 4.244, "c": 14.762}, "sites": [["La", "3a", 0, 0, 0], ["Ni", "3a", 0, 0, 0.1902], ["Cu", "3a", 0, 0, 0.8037], ["Al", "3a", 0, 0, 0.5073]], "relaxed_in": "r²SCAN", "before_relaxation": {"source": "a calculated one from the Alexandria database", "space_group": "R3m", "cell": {"a": 4.277, "c": 14.654}, "sites": [["La", "3a", 0, 0, 0], ["Ni", "3a", 0, 0, 0.1927], ["Cu", "3a", 0, 0, 0.8015], ["Al", "3a", 0, 0, 0.507]]}}, "values": {"formation_energy_eV_per_atom": -0.42, "energy_above_hull_meV_per_atom": 23, "cohesive_energy_eV_per_atom": 4.44, "band_gap_eV": 0.0, "states_at_fermi_level_per_eV_per_atom": 0.65, "unenhanced_sommerfeld_coefficient_mJ_per_K2_per_mol_of_atoms": 1.54, "density_g_per_cm3": 6.23, "volume_Å3_per_atom": 19.19, "magnetic_order": "none", "dimensions_of_bonding": 3, "is_polar": true, "nearest_neighbours_Å": {"Ni–Al": 2.46, "Cu–Al": 2.51, "La–Ni": 2.81}, "neighbours": {"La": "4 Ni (1 at 2.81 and 3 at 3.23 Å), 4 Cu (1 at 2.90 and 3 at 3.18 Å) and 6 Al (3 at 3.40 and 3 at 3.55 Å)", "Ni": "3 Al at 2.46 Å, 3 Cu at 2.57 Å and 4 La (1 at 2.81 and 3 at 3.23 Å)", "Cu": "3 Al at 2.51 Å, 3 Ni at 2.57 Å and 4 La (1 at 2.90 and 3 at 3.18 Å)", "Al": "3 Ni at 2.46 Å, 3 Cu at 2.51 Å and 6 La (3 at 3.40 and 3 at 3.55 Å) [distorted icosahedron]"}, "lowest_mixture_of_other_formulas": [{"formula": "LaCu2", "space_group": "P6/mmm", "share_of_atoms": 0.375, "formation_energy_eV_per_atom": -0.195, "structure_is_from": "the Materials Project"}, {"formula": "LaNi2Al3", "space_group": "Cmcm", "share_of_atoms": 0.375, "formation_energy_eV_per_atom": -0.654, "structure_is_from": "the Materials Project"}, {"formula": "LaNi2Al", "space_group": "R-3m", "share_of_atoms": 0.25, "formation_energy_eV_per_atom": -0.5, "structure_is_from": "Alexandria"}], "energy_above_that_mixture_meV_per_atom": 23}, "notes_on_the_results": {"notes": ["No lower state came from starting with parallel or opposed spins. The first, coarse run had moments, which died in the relaxation."]}, "run_times": {"relaxation_and_ground_state": ["The learned potential PET-OMat, first guess at the structure, which DFT may not use (4 atoms): 9 s on 4 vCPUs (Intel Xeon).", "r²SCAN single point, 7 runs: from 7 s (4 atoms, 500 k-points, light settings) to 29 s (8 atoms, 392 k-points, spin-polarised, light settings) on 4 vCPUs (AMD EPYC), summing to 87 s.", "r²SCAN single point, 2 runs (8 atoms, spin-polarised, light settings): 16 s (250 k-points) and 20 s (392 k-points) on 16 vCPUs (AMD EPYC).", "r²SCAN relaxation, 3 runs (4 atoms, 5 steps): from 14 s (675 k-points, spin-polarised) to 20 s (3,125 k-points) on 16 vCPUs (AMD EPYC), summing to 49 s.", "r²SCAN single point with band energies (4 atoms, 675 k-points, bands at 317 k-points): 17 s on 4 vCPUs (AMD EPYC).", "Together these used 30 vCPU-minutes."]}}